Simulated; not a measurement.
{"formula": "Bi2WO6", "space_group": "C2/m", "property": "point defect", "of": {"defect": "O vacancy", "site": ["O", "4i", 0.3917, 0, 0.1615]}, "method": {"name": "r²SCAN supercell at one k-point, searched from several starting structures in PBEsol, corrected for its size, and set against HSE06's band edges", "program": "VASP 6.6.1, with our DFT code for the band edges and the permittivity, and pydefect 0.10.1 for the correction", "known_error": "Seven anion vacancies' levels were 0.6 eV from measured ones on average; formation energies were 0.5 eV off for Schottky and Frenkel pairs, nearly all in halides, and a like calculation of neutral oxygen vacancies was 0.8 eV off."}, "notes": ["The band edges are HSE06's, by our DFT code, 3.2 eV apart. Aligned by the mean electrostatic potential, HSE06's valence-band top lies 0.54 eV below r²SCAN's, and its conduction-band bottom 0.33 eV above r²SCAN's, whose gap is 2.31 eV with the supercell's settings. These values leave out spin–orbit coupling, which narrows the ground state's gap by 0.10 eV. Unless it is said below, a deep level stays put while those edges move, so its depth changes by that edge's shift.", "The remaining notes are on the crystal's structure and ground state.", "A real form can lie above another if it is made at high pressure or temperature. DFT can also misrank two forms, as r²SCAN puts rutile above anatase, and hcp Co above bcc.", "With spin–orbit coupling a gap in r²SCAN is usually too narrow, so it needn't be nearer the real one than the gap without."], "caution": "Some of these results are doubtful; see the notes after them.", "values": {"stable_charges": null, "transition_levels": null, "formation_energy_with_fermi_level_at_valence_band_top_eV": null, "formation_energy_with_fermi_level_in_mid_gap_eV": null}, "structure": {"cell": {"a": 16.205, "b": 3.809, "c": 8.247, "beta": 102.09}, "sites": [["Bi", "4i", 0.167, 0, 0.07], ["Bi", "4i", 0.1798, 0, 0.6034], ["W", "4i", 0.4967, 0, 0.2961], ["O", "4i", 0.0062, 0, 0.6851], ["O", "4i", 0.2318, 0, 0.3647], ["O", "4i", 0.2526, 0, 0.8819], ["O", "4i", 0.3917, 0, 0.1615], ["O", "4i", 0.4219, 0, 0.4898], ["O", "4i", 0.4289, 0, 0.8329]], "relaxed_in": "r²SCAN", "starting_structure": "a calculated one from the Materials Project"}, "ground_state": {"method": "r²SCAN", "program": "our DFT code", "energy_above_hull_meV_per_atom": 22, "magnetic_order": "none"}, "notes_on_the_results": {"notes": ["By its imaginary polar vibration the perfect crystal would distort at 0 K, and these numbers are for the undistorted form.", "Charges from +2 to 0 were calculated, in a supercell of 72 atoms whose images lie 9.9 Å apart. There, at one mean-value k-point, away from Γ, VASP relaxed seven defect structures with PBEsol, and then, with r²SCAN, the best at each charge that the defect held. A relaxation stops, often at its first step in the second functional, once it is predicted to gain under 4 meV more in the first or 8 meV in the second, and that gain is counted. One that runs out of steps may have up to 50 meV left. The size correction (after Kumagai and Oba) uses a static permittivity taken as 36 to over 200 by axis. In our DFT code's perturbation theory with r²SCAN a polar vibration is imaginary, at 160i cm⁻¹, so the crystal has no static permittivity of its own, and that vibration is taken as real and very soft. Of two sites it is on the one that is lowest at a charge of +2, by 0.11 eV in PBEsol. Its other charges were started only there, and on another site its levels may differ. Of the six sites that O has, only three were calculated.", "In our DFT code's perturbation theory with r²SCAN a polar vibration at Γ is imaginary, at 160i cm⁻¹, so the crystal would distort, unless zero-point motion or heat holds it. The numbers below are for its undistorted form, and may include some of that distortion's gain. Any correction for the cell's size uses a stand-in for its permittivity. So they are printed only as calculated, and, whatever is said below, none counts as a value.", "The defect's levels aren't settled, since the perfect crystal itself gains by the distortion that the defect sets off.", "What follows is what came out all the same, and none of it is settled. Started from the distortion around one of the defect's states, the perfect supercell falls by 0.67 eV in PBEsol, and each state's energy may hold a gain of that kind. As the Fermi level rises through the gap, the defect's charge goes from +2 to +1, then 0. (+2/+1) lies 2.67 eV above the valence-band top and 0.52 eV below the conduction-band bottom: its electron traps itself on a single W (one with 5 O neighbours). That comes from the closed shell's own orbital, counted from the band edge, which avoids the self-interaction that spreads such a carrier. This level moves with that edge, so HSE06's shift is no part of its depth. (+1/0) lies 2.77 eV above the valence-band top and 0.42 eV below the conduction-band bottom.", "At a charge of +2, its nearest W (at first 1.83 Å away) moves about 0.2 Å outwards. At a charge of 0, its nearest W (at first 1.83 Å away) moves about 0.1 Å outwards. At a charge of +1 the defect has the trapped electron. 62% of its orbital is on one W, with 8% on one O nearby. The W's 5 bonds to O, of 1.77 to 2.19 Å, lengthen by between 0.00 and 0.15 Å.", "Formation energy, not settled: −0.50 eV with the Fermi level in mid-gap (−3.69 eV at the valence-band top and 1.75 eV at the conduction-band bottom), under the conditions of growth that favour the defect most, with a chemical potential, counted from the element at 0 K, of −2.30 eV for O, in equilibrium with elemental Bi and solid Bi₂W₂O₉ from the Materials Project. Under the conditions that favour it least, it costs 1.20 eV more. Where the energy is below zero, the defect would form until it had moved the Fermi level.", "At a charge of +1 the defect can capture a hole from the valence-band top, which frees 2.67 eV. Its luminescence isn't settled, since its levels aren't, so these numbers are only for information. The atoms then move, by 5.3 amu^½ Å in mass-weighted distance, and give 1.12 eV to phonons, so the emission peaks at 1.54 eV. Of that relaxation, 0.33 eV is the correction for the cell's size, mostly for the ions' polarisation beyond it. The motion and its forces are only those within the cell. By the forces that set off that motion, the phonons' mean energy is 57 meV, and so the Huang–Rhys factor is 20. That makes the band 0.60 eV wide at half its height in the cold, and 0.67 eV at 300 K. The two states' parabolas cross 0.53 eV up, which is the classical barrier to capture without light. Any error in HSE06's gap passes into these energies.", "It didn't settle on every site, so a lower one may have been missed. No run was made at a negative charge, since the search stops where PBEsol shows no level of the defect's own for more electrons, so such a state isn't ruled out.", "The remaining notes are on the crystal's structure and ground state.", "The crystal lies 22 meV per atom above another structure of this formula, a measured one (COD 2108252) in space group Pca2_1.", "Without spin–orbit coupling, a wide gap in r²SCAN of an oxide of Bi is typically within about 10% of the measured edge of absorption."]}, "run_times": {"this_property": ["Our DFT code, r²SCAN single point (18 atoms, 36 k-points): 13 s on 4 vCPUs (AMD EPYC).", "Our DFT code, HSE06 single point with band energies (18 atoms, 36 k-points, bands at 2 k-points): 89 s on 16 vCPUs (AMD EPYC).", "Our DFT code, r²SCAN single point with band energies (18 atoms, 80 k-points, bands at 4 k-points): 21 s on 4 vCPUs (AMD EPYC).", "Our DFT code, r²SCAN DFPT Γ-point phonons, permittivity and Born charges with their ground state (18 atoms, 80 k-points, further k-points of its own for the field's response): 75 s on 16 vCPUs (AMD EPYC).", "pydefect, finite-size charge corrections, 11 runs: 2 to 4 s each on 4 vCPUs, summing to 35 s.", "Its runs, timed or not, include those on the perfect crystal, and any on an element, but not those behind its hull of competing phases."]}}